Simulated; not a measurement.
{"series": "A molecule breaks one of a surface atom's bonds (the etchant: H₂O; the proton's relay: none; the surface: α-cristobalite SiO₂(101) with 4.9 single silanols per nm²; the site: 1; the atom's end groups at first: F; the reacting element: Zr; the kind of bond: one to the solid; the earlier steps' gas: HF)", "what_changes": "the number of earlier steps on that atom", "about": "These values are gathered from the members' own records, and the series may have further members that aren't given here. A pair of members is compared in the methods that have both. The methods disagree on it if two put it in opposite orders, each by more than any stated margin, and it's otherwise too close to tell if one is within that margin. Signs are counted likewise. A percentage is null where the mean size is within the margin. Agreement between methods doesn't show that they're right.", "quantities": [{"quantity": "the barrier from the lowest earlier minimum on the surface to the saddle, in eV", "methods_and_checks": [{"for": ["0, (*O)₃ZrF, bond to *O (a back bond)", "2, (*O)ZrF₃, bond to *O (a back bond)"], "about": "Plane-wave PAW DFT on slabs in VASP 6.6.1, with no zero-point terms. A learned potential proposed the structures, r²SCAN+rVV10 converged them, and any other method is a single point on those. Where 17 saddles from the same search were set against experiments, mostly for small molecules on silicon and metals, r²SCAN+rVV10's energy from the gas was off by 0.38 eV on average (70% of their mean size), and too low in 16. Against seven measured activation energies of eliminations from silanes, halodisilanes and germanes in the gas, r²SCAN+rVV10 with zero-point terms was off by 0.18 eV on average (8%), and missed our mark on the changes between like reactions (0.28 eV off, or about 100% of their mean size). On those molecules ωB97M-V (7%) and CCSD(T) (5%) met our marks. The highest step of one atom's removal didn't predict the measured activation energies of eight whole etches of Si and SiO₂, and missed our mark. Three of those, all by halogens or their atoms, had a stage for which no path to a stable product was found, and the other five were off by 0.8 eV on average (about 80%). These checks, and any counts of repeated searches, are from calculations in our DFT code, another code. The quickest 26 of 28 steps that were searched afresh in both codes had the same sort of outcome, though in one a search found only a part of the path. Their r²SCAN+rVV10 barriers and other energies differed by a mean 0.018 eV (under 2%), and by at most 0.05 eV but for two reaction energies (0.13 and 0.28 eV), whose searches probably found different products. The other 2 weren't compared. RPBE has no dispersion term, so can put a state that dispersion binds, as it does a large adsorbed molecule, far too high. The methods' agreement is therefore also counted without it. A value “on a cluster” is a hybrid's on the slab, corrected to the named method on a cluster that is cut from it, and so isn't independent of that hybrid's."}, {"for": ["1, (*O)₂ZrF₂, bond to *O (a back bond)"], "about": "Plane-wave PAW DFT on slabs in VASP 6.6.1, with no zero-point terms. A learned potential proposed the structures, r²SCAN+rVV10 converged them, and any other method is a single point on those. Where 17 saddles from the same search were set against experiments, mostly for small molecules on silicon and metals, r²SCAN+rVV10's energy from the gas was off by 0.38 eV on average (70% of their mean size), and too low in 16. Against seven measured activation energies of eliminations from silanes, halodisilanes and germanes in the gas, r²SCAN+rVV10 with zero-point terms was off by 0.18 eV on average (8%), and missed our mark on the changes between like reactions (0.28 eV off, or about 100% of their mean size). On those molecules ωB97M-V (7%) and CCSD(T) (5%) met our marks. The highest step of one atom's removal didn't predict the measured activation energies of eight whole etches of Si and SiO₂, and missed our mark. Three of those, all by halogens or their atoms, had a stage for which no path to a stable product was found, and the other five were off by 0.8 eV on average (about 80%). These checks, and any counts of repeated searches, are from calculations in our DFT code, another code. The quickest 26 of 28 steps that were searched afresh in both codes had the same sort of outcome, though in one a search found only a part of the path. Their r²SCAN+rVV10 barriers and other energies differed by a mean 0.018 eV (under 2%), and by at most 0.05 eV but for two reaction energies (0.13 and 0.28 eV), whose searches probably found different products. The other 2 weren't compared. RPBE has no dispersion term, so can put a state that dispersion binds, as it does a large adsorbed molecule, far too high. The methods' agreement is therefore also counted without it."}]}, {"quantity": "the largest rise on the whole way from the reactants to the products, any desorption included, in eV", "methods_and_checks": [{"for": ["0, (*O)₃ZrF, bond to *O (a back bond)", "2, (*O)ZrF₃, bond to *O (a back bond)"], "about": "Plane-wave PAW DFT on slabs in VASP 6.6.1, with no zero-point terms. A learned potential proposed the structures, r²SCAN+rVV10 converged them, and any other method is a single point on those. Where 17 saddles from the same search were set against experiments, mostly for small molecules on silicon and metals, r²SCAN+rVV10's energy from the gas was off by 0.38 eV on average (70% of their mean size), and too low in 16. Against seven measured activation energies of eliminations from silanes, halodisilanes and germanes in the gas, r²SCAN+rVV10 with zero-point terms was off by 0.18 eV on average (8%), and missed our mark on the changes between like reactions (0.28 eV off, or about 100% of their mean size). On those molecules ωB97M-V (7%) and CCSD(T) (5%) met our marks. The highest step of one atom's removal didn't predict the measured activation energies of eight whole etches of Si and SiO₂, and missed our mark. Three of those, all by halogens or their atoms, had a stage for which no path to a stable product was found, and the other five were off by 0.8 eV on average (about 80%). These checks, and any counts of repeated searches, are from calculations in our DFT code, another code. The quickest 26 of 28 steps that were searched afresh in both codes had the same sort of outcome, though in one a search found only a part of the path. Their r²SCAN+rVV10 barriers and other energies differed by a mean 0.018 eV (under 2%), and by at most 0.05 eV but for two reaction energies (0.13 and 0.28 eV), whose searches probably found different products. The other 2 weren't compared. RPBE has no dispersion term, so can put a state that dispersion binds, as it does a large adsorbed molecule, far too high. The methods' agreement is therefore also counted without it. A value “on a cluster” is a hybrid's on the slab, corrected to the named method on a cluster that is cut from it, and so isn't independent of that hybrid's."}, {"for": ["1, (*O)₂ZrF₂, bond to *O (a back bond)"], "about": "Plane-wave PAW DFT on slabs in VASP 6.6.1, with no zero-point terms. A learned potential proposed the structures, r²SCAN+rVV10 converged them, and any other method is a single point on those. Where 17 saddles from the same search were set against experiments, mostly for small molecules on silicon and metals, r²SCAN+rVV10's energy from the gas was off by 0.38 eV on average (70% of their mean size), and too low in 16. Against seven measured activation energies of eliminations from silanes, halodisilanes and germanes in the gas, r²SCAN+rVV10 with zero-point terms was off by 0.18 eV on average (8%), and missed our mark on the changes between like reactions (0.28 eV off, or about 100% of their mean size). On those molecules ωB97M-V (7%) and CCSD(T) (5%) met our marks. The highest step of one atom's removal didn't predict the measured activation energies of eight whole etches of Si and SiO₂, and missed our mark. Three of those, all by halogens or their atoms, had a stage for which no path to a stable product was found, and the other five were off by 0.8 eV on average (about 80%). These checks, and any counts of repeated searches, are from calculations in our DFT code, another code. The quickest 26 of 28 steps that were searched afresh in both codes had the same sort of outcome, though in one a search found only a part of the path. Their r²SCAN+rVV10 barriers and other energies differed by a mean 0.018 eV (under 2%), and by at most 0.05 eV but for two reaction energies (0.13 and 0.28 eV), whose searches probably found different products. The other 2 weren't compared. RPBE has no dispersion term, so can put a state that dispersion binds, as it does a large adsorbed molecule, far too high. The methods' agreement is therefore also counted without it."}]}, {"quantity": "the saddle's energy from the gas, in eV"}, {"quantity": "the adsorption energy, in eV", "methods_and_checks": [{"for": ["0, (*O)₃ZrF, bond to *O (a back bond)", "2, (*O)ZrF₃, bond to *O (a back bond)"], "about": "Plane-wave PAW DFT on slabs in VASP 6.6.1, with no zero-point terms. A learned potential proposed the structures, r²SCAN+rVV10 converged them, and any other method is a single point on those. Where 17 saddles from the same search were set against experiments, mostly for small molecules on silicon and metals, r²SCAN+rVV10's energy from the gas was off by 0.38 eV on average (70% of their mean size), and too low in 16. Against seven measured activation energies of eliminations from silanes, halodisilanes and germanes in the gas, r²SCAN+rVV10 with zero-point terms was off by 0.18 eV on average (8%), and missed our mark on the changes between like reactions (0.28 eV off, or about 100% of their mean size). On those molecules ωB97M-V (7%) and CCSD(T) (5%) met our marks. The highest step of one atom's removal didn't predict the measured activation energies of eight whole etches of Si and SiO₂, and missed our mark. Three of those, all by halogens or their atoms, had a stage for which no path to a stable product was found, and the other five were off by 0.8 eV on average (about 80%). These checks, and any counts of repeated searches, are from calculations in our DFT code, another code. The quickest 26 of 28 steps that were searched afresh in both codes had the same sort of outcome, though in one a search found only a part of the path. Their r²SCAN+rVV10 barriers and other energies differed by a mean 0.018 eV (under 2%), and by at most 0.05 eV but for two reaction energies (0.13 and 0.28 eV), whose searches probably found different products. The other 2 weren't compared. RPBE has no dispersion term, so can put a state that dispersion binds, as it does a large adsorbed molecule, far too high. The methods' agreement is therefore also counted without it. A value “on a cluster” is a hybrid's on the slab, corrected to the named method on a cluster that is cut from it, and so isn't independent of that hybrid's."}, {"for": ["1, (*O)₂ZrF₂, bond to *O (a back bond)"], "about": "Plane-wave PAW DFT on slabs in VASP 6.6.1, with no zero-point terms. A learned potential proposed the structures, r²SCAN+rVV10 converged them, and any other method is a single point on those. Where 17 saddles from the same search were set against experiments, mostly for small molecules on silicon and metals, r²SCAN+rVV10's energy from the gas was off by 0.38 eV on average (70% of their mean size), and too low in 16. Against seven measured activation energies of eliminations from silanes, halodisilanes and germanes in the gas, r²SCAN+rVV10 with zero-point terms was off by 0.18 eV on average (8%), and missed our mark on the changes between like reactions (0.28 eV off, or about 100% of their mean size). On those molecules ωB97M-V (7%) and CCSD(T) (5%) met our marks. The highest step of one atom's removal didn't predict the measured activation energies of eight whole etches of Si and SiO₂, and missed our mark. Three of those, all by halogens or their atoms, had a stage for which no path to a stable product was found, and the other five were off by 0.8 eV on average (about 80%). These checks, and any counts of repeated searches, are from calculations in our DFT code, another code. The quickest 26 of 28 steps that were searched afresh in both codes had the same sort of outcome, though in one a search found only a part of the path. Their r²SCAN+rVV10 barriers and other energies differed by a mean 0.018 eV (under 2%), and by at most 0.05 eV but for two reaction energies (0.13 and 0.28 eV), whose searches probably found different products. The other 2 weren't compared. RPBE has no dispersion term, so can put a state that dispersion binds, as it does a large adsorbed molecule, far too high. The methods' agreement is therefore also counted without it."}], "agreement": {"margin": 0.03, "all methods but CCSD(T) on a cluster and RPBE and ωB97M-V on a cluster": {"on_each_pair's_order": {"agree": 2, "disagree": 0, "too_close_to_tell": 1}}, "all methods": {"on_each_pair's_order": {"agree": 1, "disagree": 0, "too_close_to_tell": 2}}, "HSE06-D3(BJ) against r²SCAN+rVV10": {"on_each_pair's_order": {"agree": 2, "disagree": 0, "too_close_to_tell": 1}, "mean_difference": 0.12, "mean_absolute_difference_as_percent_of_the_mean_size": 11.7}, "rev-vdW-DF2 against r²SCAN+rVV10": {"on_each_pair's_order": {"agree": 2, "disagree": 0, "too_close_to_tell": 1}, "mean_difference": 0.123, "mean_absolute_difference_as_percent_of_the_mean_size": 12.1}, "RPBE against r²SCAN+rVV10": {"on_each_pair's_order": {"agree": 1, "disagree": 0, "too_close_to_tell": 2}, "mean_difference": 0.577, "mean_absolute_difference_as_percent_of_the_mean_size": 56.4}, "ωB97M-V on a cluster against r²SCAN+rVV10": {"on_each_pair's_order": {"agree": 1, "disagree": 0}, "mean_difference": 0.06, "mean_absolute_difference_as_percent_of_the_mean_size": 5.8}}}, {"quantity": "the reaction energy, in eV", "methods_and_checks": [{"for": ["0, (*O)₃ZrF, bond to *O (a back bond)", "2, (*O)ZrF₃, bond to *O (a back bond)"], "about": "Plane-wave PAW DFT on slabs in VASP 6.6.1, with no zero-point terms. A learned potential proposed the structures, r²SCAN+rVV10 converged them, and any other method is a single point on those. Where 17 saddles from the same search were set against experiments, mostly for small molecules on silicon and metals, r²SCAN+rVV10's energy from the gas was off by 0.38 eV on average (70% of their mean size), and too low in 16. Against seven measured activation energies of eliminations from silanes, halodisilanes and germanes in the gas, r²SCAN+rVV10 with zero-point terms was off by 0.18 eV on average (8%), and missed our mark on the changes between like reactions (0.28 eV off, or about 100% of their mean size). On those molecules ωB97M-V (7%) and CCSD(T) (5%) met our marks. The highest step of one atom's removal didn't predict the measured activation energies of eight whole etches of Si and SiO₂, and missed our mark. Three of those, all by halogens or their atoms, had a stage for which no path to a stable product was found, and the other five were off by 0.8 eV on average (about 80%). These checks, and any counts of repeated searches, are from calculations in our DFT code, another code. The quickest 26 of 28 steps that were searched afresh in both codes had the same sort of outcome, though in one a search found only a part of the path. Their r²SCAN+rVV10 barriers and other energies differed by a mean 0.018 eV (under 2%), and by at most 0.05 eV but for two reaction energies (0.13 and 0.28 eV), whose searches probably found different products. The other 2 weren't compared. RPBE has no dispersion term, so can put a state that dispersion binds, as it does a large adsorbed molecule, far too high. The methods' agreement is therefore also counted without it. A value “on a cluster” is a hybrid's on the slab, corrected to the named method on a cluster that is cut from it, and so isn't independent of that hybrid's."}, {"for": ["1, (*O)₂ZrF₂, bond to *O (a back bond)"], "about": "Plane-wave PAW DFT on slabs in VASP 6.6.1, with no zero-point terms. A learned potential proposed the structures, r²SCAN+rVV10 converged them, and any other method is a single point on those. Where 17 saddles from the same search were set against experiments, mostly for small molecules on silicon and metals, r²SCAN+rVV10's energy from the gas was off by 0.38 eV on average (70% of their mean size), and too low in 16. Against seven measured activation energies of eliminations from silanes, halodisilanes and germanes in the gas, r²SCAN+rVV10 with zero-point terms was off by 0.18 eV on average (8%), and missed our mark on the changes between like reactions (0.28 eV off, or about 100% of their mean size). On those molecules ωB97M-V (7%) and CCSD(T) (5%) met our marks. The highest step of one atom's removal didn't predict the measured activation energies of eight whole etches of Si and SiO₂, and missed our mark. Three of those, all by halogens or their atoms, had a stage for which no path to a stable product was found, and the other five were off by 0.8 eV on average (about 80%). These checks, and any counts of repeated searches, are from calculations in our DFT code, another code. The quickest 26 of 28 steps that were searched afresh in both codes had the same sort of outcome, though in one a search found only a part of the path. Their r²SCAN+rVV10 barriers and other energies differed by a mean 0.018 eV (under 2%), and by at most 0.05 eV but for two reaction energies (0.13 and 0.28 eV), whose searches probably found different products. The other 2 weren't compared. RPBE has no dispersion term, so can put a state that dispersion binds, as it does a large adsorbed molecule, far too high. The methods' agreement is therefore also counted without it."}], "agreement": {"margin": 0.03, "all methods but RPBE": {"on_each_pair's_order": {"agree": 3, "disagree": 0}}, "all methods": {"on_each_pair's_order": {"agree": 3, "disagree": 0}}, "HSE06-D3(BJ) against r²SCAN+rVV10": {"on_each_pair's_order": {"agree": 3, "disagree": 0}, "mean_difference": 0.1, "mean_absolute_difference_as_percent_of_the_mean_size": 12.0}, "rev-vdW-DF2 against r²SCAN+rVV10": {"on_each_pair's_order": {"agree": 3, "disagree": 0}, "mean_difference": -0.0133, "mean_absolute_difference_as_percent_of_the_mean_size": 16.9}, "RPBE against r²SCAN+rVV10": {"on_each_pair's_order": {"agree": 3, "disagree": 0}, "mean_difference": 0.0567, "mean_absolute_difference_as_percent_of_the_mean_size": 84.7}}}]}